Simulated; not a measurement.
{"material": "amorphous SiO₂/largely crystalline HfO₂ with an oxide layer of 75% Ga and 25% Eu", "family": "dipole layers between amorphous silica and largely crystalline hafnia", "design": {"dopant": "Eu", "codopant": "Ga", "share": 75}, "added_cations_1e14_per_cm2": {"Eu": 1.81, "Ga": 5.44}, "method": "Learned potentials made this structure. NEP89 quenched the two films, and PET-MAD relaxed them, and then, with every mass set to 25 u, melted the middle of the stack at 5000 K, held it at 3200 K for 4.5 ps, cooled it to 1400 K in 9 ps and then to 100 K, and relaxed it. r²SCAN in VASP at 420 eV (PAW, Γ point, dipole correction) then relaxed it for up to 12 steps, towards 0.12 eV/Å. Atoms tagged 0 stayed where the potentials put them, and those tagged 2 moved as one body. A threshold shift is the vacuum step of a blank, which is the same stack with a layer of HfO₂, less this stack's. The learned potential is poor for open 4f shells, so it melted Y in place of Eu, and only the DFT relaxation tells the two apart. There Eu is trivalent, with its 4f electrons held in the core, so their levels are left out of the gap. Our DFT code has no PAW file of Eu, Gd or Yb with 4f in the core, so VASP calculated these cells. The undoped ones are our DFT code's.", "check_against_measurements": "This method missed its check: for six elements, differences between mean shifts were 0.32 V off, where 0.25 was allowed and predicting no change gives 0.44. That supports a large change's direction, and not its size. The other quantities are unchecked. No measured shift was compared for Eu. No measured shift was compared for Ga.", "limits": "There is no silicon channel, gate metal or fixed charge, and the layer was put at the interface by hand. The potentials have no explicit long-range electrostatics. PET-MAD's energies favour large dipoles more than r²SCAN's do, so it probably exaggerates differences between layers. The slab's free faces can set its gap. The melt's height is fixed by an assumed volume for each oxide, which the added thickness mostly repeats.", "note": "This is one small glass. Its step scatters from glass to glass by 0.6 to 1.2 V, depending on the layer, so only the mean of many is a prediction. A state's shares are of its weight inside VASP's PAW spheres, and another division would give other shares.", "zero_of_the_shifts": "The blank only adds HfO₂ to HfO₂, which should shift nothing, yet its vacuum step lies 0.26 ± 0.05 V from that of the stack with no layer, for an unknown cause. So the zero of these shifts is unsure by about that much, and those from the blank were mostly more negative than the measured ones. This layer's mean shift is negative from the blank and positive from the stack with no layer, so the calculation doesn't show which way it moves a threshold.", "threshold_shift_of_all_cells_V": {"mean": -0.096, "standard_error": 0.076, "cells": 128, "mean_from_the_stack_with_no_layer": 0.169}, "r2SCAN": {"vacuum_step_hafnia_less_silica_eV": -1.416, "slab_gap_eV": 4.159, "highest_filled_state_shares": {"Si": 0.0, "O": 0.9, "Hf": 0.03, "Ga": 0.02, "Eu": 0.05}, "lowest_empty_state_shares": {"Si": 0.0, "O": 0.14, "Hf": 0.86, "Ga": 0.01, "Eu": 0.0}, "threshold_shift_V": -0.497, "largest_force_left_eV_per_angstrom": 0.079, "dopants": {"Eu": {"effective_coordination_number": 5.15, "oxygen_bond_angstrom": 2.345, "share_of_its_oxygens_on_Si": 0.5, "share_of_its_oxygens_on_Hf": 0.42}, "Ga": {"effective_coordination_number": 4.27, "oxygen_bond_angstrom": 1.896, "share_of_its_oxygens_on_Si": 0.43, "share_of_its_oxygens_on_Hf": 0.61}}, "Si_O_Si_bridges": 41, "oxygens_on_one_Si": 14, "O_O_bonds": 0}, "structure_from_the_learned_potentials": {"cell_angstrom": [10.5, 10.5, 29.0], "elements": "Si Si O O O O Si Si O Si Si Si O O Si O O O O O Si Si Si O Si Si O O Si Si O Si O O O O O Si Si O O O O O O O O O O O Si O Si O O O Si O O O Si O O O O O O O O Si Si O O O O O O O O Hf Hf O Hf Hf O O Hf O O Hf Hf O O O Hf O O O O O O O Hf O O Hf Hf Hf Hf O O Hf Hf O O O Hf Hf O O O O O O Hf O O Hf Hf O O O O Hf O O Hf O O O Hf O Hf O O Ga O Eu O O O O Eu O Ga Ga Ga O O O Ga O O Ga", "tags": "01010001011101111101010101100000111011110001101110110101101000011001101012222211222222211221121212121111111222211221222111212212121221111122111111111111111111111111", "positions_angstrom": [[0.085, 1.847, 6.446], [1.142, 8.258, 9.48], [5.733, 1.923, 9.109], [10.482, 1.857, 12.1], [9.48, 2.924, 5.815], [9.494, 8.159, 6.386], [8.336, 3.964, 6.442], [1.979, 9.804, 11.973], [6.788, 7.422, 6.157], [4.822, 3.081, 11.729], [6.813, 1.715, 10.262], [3.293, 1.328, 13.564], [6.843, 3.628, 5.868], [2.425, 6.609, 11.54], [3.781, 7.542, 11.552], [4.425, 4.333, 12.639], [3.178, 8.787, 12.518], [0.937, 8.379, 15.086], [8.656, 5.58, 6.338], [8.27, 8.742, 10.686], [0.212, 9.227, 6.737], [10.405, 3.417, 11.747], [4.4, 2.756, 8.714], [10.468, 6.552, 13.053], [8.275, 7.118, 6.818], [8.753, 7.377, 9.947], [1.835, 9.355, 10.442], [4.267, 8.167, 5.375], [3.259, 9.254, 6.125], [3.869, 7.798, 8.493], [1.657, 8.867, 6.014], [5.261, 3.991, 6.128], [5.975, 9.707, 16.549], [8.296, 6.082, 10.774], [4.436, 7.875, 10.064], [4.216, 2.88, 5.503], [3.114, 0.196, 14.726], [6.441, 0.751, 16.773], [7.545, 9.748, 11.733], [3.952, 3.156, 10.264], [1.594, 2.156, 5.897], [10.28, 0.24, 6.25], [2.362, 7.375, 8.921], [4.995, 6.958, 12.438], [2.45, 0.812, 12.251], [8.092, 7.309, 8.438], [8.324, 1.696, 9.669], [4.627, 1.803, 12.769], [6.41, 2.914, 11.308], [3.715, 9.208, 7.696], [6.192, 7.529, 13.385], [0.486, 9.713, 12.565], [5.203, 6.975, 6.054], [7.535, 6.634, 13.542], [8.313, 3.641, 8.023], [8.588, 0.116, 12.604], [10.099, 0.525, 12.994], [0.012, 2.103, 8.048], [10.4, 7.363, 9.992], [4.516, 6.73, 7.494], [3.172, 1.799, 6.174], [5.078, 5.465, 5.429], [3.427, 1.845, 7.785], [1.211, 4.368, 12.024], [9.986, 3.57, 10.179], [3.462, 0.288, 5.618], [4.916, 3.97, 7.741], [7.681, 4.023, 14.749], [6.6, 0.26, 10.914], [9.313, 2.744, 8.916], [1.452, 5.868, 12.641], [0.502, 9.185, 8.356], [2.575, 9.104, 17.267], [4.296, 4.276, 21.812], [1.819, 2.521, 23.57], [4.628, 6.026, 23.624], [9.878, 2.519, 23.625], [1.819, 6.024, 23.571], [5.757, 9.532, 19.687], [8.834, 6.036, 17.772], [3.185, 9.523, 22.097], [7.068, 9.525, 23.568], [5.773, 7.772, 23.199], [0.522, 4.268, 23.2], [4.296, 0.774, 21.813], [1.768, 7.774, 21.611], [0.521, 7.77, 23.198], [4.499, 4.865, 15.716], [2.868, 1.092, 17.947], [0.524, 0.769, 23.2], [8.436, 9.522, 22.097], [10.491, 0.706, 17.755], [5.545, 7.711, 14.876], [9.548, 0.77, 21.812], [6.37, 4.09, 16.103], [7.018, 7.77, 21.611], [2.861, 2.517, 20.064], [1.819, 9.521, 23.57], [2.517, 6.646, 17.046], [7.07, 6.025, 23.571], [8.652, 8.389, 15.91], [3.02, 9.558, 19.841], [6.681, 4.132, 19.522], [7.894, 3.968, 17.728], [5.606, 2.46, 20.006], [1.758, 7.811, 18.657], [1.524, 4.184, 19.508], [3.184, 6.025, 22.097], [5.771, 0.772, 23.199], [4.627, 9.522, 23.624], [7.066, 2.521, 23.569], [4.249, 9.724, 18.216], [9.351, 9.404, 18.212], [9.879, 6.02, 23.622], [1.768, 4.272, 21.614], [9.677, 5.746, 15.801], [8.435, 2.519, 22.098], [8.435, 6.02, 22.097], [4.625, 2.526, 23.625], [8.411, 9.864, 19.917], [5.306, 3.842, 17.947], [10.317, 7.474, 18.08], [9.546, 4.268, 21.813], [8.193, 2.487, 19.871], [3.185, 2.525, 22.097], [7.018, 0.772, 21.613], [0.408, 2.422, 19.565], [5.77, 4.274, 23.2], [9.502, 2.634, 18.107], [7.015, 4.274, 21.614], [7.969, 5.936, 19.78], [1.768, 0.775, 21.612], [9.546, 7.771, 21.81], [6.342, 7.528, 19.576], [4.769, 7.702, 18.142], [2.537, 6.084, 19.62], [6.827, 0.806, 19.624], [2.8, 3.963, 18.007], [4.297, 7.774, 21.81], [9.878, 9.52, 23.624], [1.518, 0.696, 19.443], [10.272, 4.636, 18.549], [4.025, 5.63, 17.836], [5.349, 5.74, 19.606], [5.362, 1.021, 18.044], [3.5, 4.377, 14.217], [10.365, 0.846, 14.522], [1.377, 1.207, 15.908], [7.857, 0.751, 17.673], [9.371, 4.085, 12.883], [10.261, 2.971, 16.223], [7.715, 7.991, 18.184], [2.923, 8.079, 15.233], [0.535, 9.401, 19.381], [4.09, 2.507, 18.627], [8.75, 5.819, 12.484], [9.97, 7.411, 14.993], [6.892, 6.079, 16.817], [2.324, 5.82, 14.033], [6.278, 2.0, 15.837], [6.852, 7.945, 16.229], [6.598, 8.968, 12.771], [2.678, 2.664, 14.376], [9.439, 4.055, 14.973]]}, "structure_after_r2SCAN": {"cell_angstrom": [10.5, 10.5, 29.0], "elements": "Si Si O O O O Si Si O Si Si Si O O Si O O O O O Si Si Si O Si Si O O Si Si O Si O O O O O Si Si O O O O O O O O O O O Si O Si O O O Si O O O Si O O O O O O O O Si Si O O O O O O O O Hf Hf O Hf Hf O O Hf O O Hf Hf O O O Hf O O O O O O O Hf O O Hf Hf Hf Hf O O Hf Hf O O O Hf Hf O O O O O O Hf O O Hf Hf O O O O Hf O O Hf O O O Hf O Hf O O Ga O Eu O O O O Eu O Ga Ga Ga O O O Ga O O Ga", "tags": "01010001011101111101010101100000111011110001101110110101101000011001101012222211222222211221121212121111111222211221222111212212121221111122111111111111111111111111", "positions_angstrom": [[0.085, 1.847, 6.446], [1.142, 8.251, 9.464], [5.733, 1.923, 9.109], [10.578, 1.742, 11.855], [9.48, 2.924, 5.815], [9.494, 8.159, 6.386], [8.336, 3.964, 6.442], [2.012, 9.716, 11.945], [6.788, 7.422, 6.157], [4.916, 3.035, 11.679], [6.841, 1.668, 10.217], [3.47, 1.203, 13.499], [6.843, 3.628, 5.868], [2.528, 6.484, 11.453], [3.84, 7.464, 11.496], [4.572, 4.257, 12.646], [3.188, 8.663, 12.48], [1.067, 8.416, 14.901], [8.656, 5.58, 6.338], [8.271, 8.648, 10.679], [0.212, 9.227, 6.737], [10.531, 3.323, 11.629], [4.4, 2.756, 8.714], [10.582, 6.44, 12.928], [8.275, 7.118, 6.818], [8.773, 7.308, 9.927], [1.89, 9.33, 10.403], [4.267, 8.167, 5.375], [3.259, 9.254, 6.125], [3.869, 7.798, 8.493], [1.657, 8.867, 6.014], [5.261, 3.991, 6.128], [6.131, 9.611, 16.297], [8.35, 5.97, 10.702], [4.474, 7.868, 10.033], [4.216, 2.88, 5.503], [3.375, 0.045, 14.638], [6.566, 0.669, 16.487], [7.535, 9.702, 11.652], [3.984, 3.157, 10.268], [1.594, 2.156, 5.897], [10.28, 0.24, 6.25], [2.362, 7.375, 8.921], [5.072, 6.881, 12.351], [2.514, 0.702, 12.266], [8.092, 7.309, 8.438], [8.356, 1.662, 9.646], [4.741, 1.701, 12.642], [6.503, 2.88, 11.267], [3.715, 9.208, 7.696], [6.281, 7.458, 13.275], [0.485, 9.638, 12.458], [5.203, 6.975, 6.054], [7.662, 6.626, 13.407], [8.313, 3.641, 8.023], [8.587, 0.114, 12.455], [10.11, 0.481, 12.809], [0.012, 2.103, 8.048], [10.419, 7.333, 9.975], [4.516, 6.73, 7.494], [3.172, 1.799, 6.174], [5.078, 5.465, 5.429], [3.427, 1.845, 7.785], [1.358, 4.233, 11.925], [10.026, 3.601, 10.117], [3.462, 0.288, 5.618], [4.916, 3.97, 7.741], [7.819, 4.009, 14.549], [6.595, 0.188, 10.8], [9.313, 2.744, 8.916], [1.556, 5.74, 12.536], [0.502, 9.185, 8.356], [2.641, 8.972, 17.107], [4.376, 4.119, 21.51], [1.9, 2.364, 23.267], [4.708, 5.869, 23.321], [9.958, 2.361, 23.322], [1.9, 5.866, 23.268], [5.844, 9.403, 19.398], [9.0, 5.885, 17.567], [3.266, 9.366, 21.794], [7.148, 9.367, 23.266], [5.854, 7.615, 22.896], [0.602, 4.111, 22.897], [4.376, 0.617, 21.51], [1.848, 7.616, 21.309], [0.601, 7.612, 22.896], [4.612, 4.862, 15.587], [3.001, 0.919, 17.736], [0.604, 0.612, 22.897], [8.516, 9.364, 21.794], [10.585, 0.522, 17.549], [5.658, 7.571, 14.772], [9.628, 0.613, 21.509], [6.502, 4.023, 15.887], [7.099, 7.612, 21.309], [2.959, 2.371, 19.787], [1.9, 9.364, 23.267], [2.583, 6.514, 16.931], [7.15, 5.867, 23.269], [8.843, 8.328, 15.773], [3.127, 9.376, 19.59], [6.791, 3.991, 19.25], [8.007, 3.816, 17.48], [5.715, 2.312, 19.725], [1.876, 7.69, 18.547], [1.625, 4.033, 19.231], [3.265, 5.868, 21.794], [5.851, 0.615, 22.897], [4.708, 9.365, 23.321], [7.146, 2.364, 23.266], [4.364, 9.602, 17.945], [9.48, 9.233, 17.974], [9.959, 5.862, 23.319], [1.848, 4.115, 21.311], [9.844, 5.651, 15.621], [8.515, 2.362, 21.795], [8.516, 5.863, 21.794], [4.706, 2.368, 23.322], [8.491, 9.726, 19.638], [5.427, 3.72, 17.7], [10.438, 7.328, 17.925], [9.626, 4.111, 21.51], [8.289, 2.342, 19.615], [3.266, 2.367, 21.794], [7.098, 0.614, 21.31], [0.534, 2.27, 19.274], [5.851, 4.116, 22.898], [9.59, 2.461, 17.87], [7.096, 4.116, 21.311], [8.07, 5.792, 19.528], [1.848, 0.617, 21.309], [9.627, 7.614, 21.507], [6.44, 7.395, 19.298], [4.896, 7.58, 17.842], [2.674, 5.906, 19.446], [6.926, 0.664, 19.332], [2.917, 3.825, 17.751], [4.377, 7.617, 21.508], [9.958, 9.362, 23.321], [1.617, 0.542, 19.191], [10.365, 4.491, 18.34], [4.124, 5.505, 17.635], [5.469, 5.61, 19.34], [5.47, 0.902, 17.751], [3.568, 4.258, 14.165], [10.347, 0.876, 14.318], [1.462, 0.914, 15.707], [7.971, 0.689, 17.41], [9.533, 3.971, 12.79], [10.385, 2.843, 16.064], [7.83, 7.869, 17.962], [3.094, 7.902, 15.089], [0.63, 9.264, 19.191], [4.203, 2.375, 18.352], [8.841, 5.692, 12.404], [10.153, 7.343, 14.83], [7.076, 5.952, 16.616], [2.388, 5.698, 13.95], [6.39, 1.944, 15.579], [7.023, 7.843, 16.06], [6.605, 8.941, 12.72], [2.83, 2.518, 14.325], [9.585, 3.929, 14.813]]}, "run_times": ["melt and quench of 2 cells with the learned potential PET-MAD, 64 runs (164 atoms): 3,142 to 5,667 s each on 4 vCPUs (AMD EPYC).", "r²SCAN relaxation in VASP, 128 runs (164 atoms): 1,102 to 7,473 s each on 16 vCPUs (AMD EPYC, Intel Xeon).", "HSE06 single point in VASP, 4 runs (164 atoms): 1,458 to 1,995 s each on 16 vCPUs (AMD EPYC, Intel Xeon)."]}